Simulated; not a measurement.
{"formula": "BaLaMg2Rh", "space_group": "P4/mmm", "property": "orbital make-up of the electronic states", "method": {"name": "r²SCAN, with Löwdin's projections of the states", "program": "our DFT code", "known_error": "In our tests on 61 crystals, our DFT code and VASP agreed within 0.05 eV on a centre and 1 point on a share nine times in ten, but another choice of orbitals often changes a share by 10 to 60% of itself, and typically moves a centre by 0.1 eV, or by 0.3 for an early metal's d and 0.7 for a metal's p."}, "notes": ["Our DFT code projects the states on free atoms' orbitals, made orthogonal by Löwdin's method, and our own script averages over energy, so counts and shares are approximate.", "A shell's centre is the mean energy of the middle 80% of its filled states, over all its element's atoms, and its marks are the means around their 10% and 90% points. Its count includes its share of the bonds, so a formally empty shell has one too.", "Energies are from the Fermi level, and states are counted down to −12 eV, or −17 for Ba 5p and La 5d. A shell may have gaps between its marks, so its centre is a mean and needn't be a level. Weight in a distant band can pull a mark far out, and the centre too.", "Densities of states are of both spins, and are converged to about 5%, except beside narrow peaks and in dips. Those at the Fermi level are averaged over about 0.1 eV, so beside a steep edge they take in its tail.", "The rest of the states lies in shells that aren't named, such as most elements' outer s, or in no orbital, as between the atoms. Most metals' empty p shells aren't projected on, so their neighbours' counts and shares take in part of that weight.", "The empty d shell of Ba is projected on for the shares, and not for the counts.", "The d shells of Ba and La are wide enough to take in part of the neighbours' states, so their weight in the filled states and at the Fermi level can be too high.", "The f shell of La is empty in the free atom, so its count is mixed in from other states, and its weight in the filled states and at the Fermi level depends much on the projection.", "These states are calculated without spin–orbit coupling, which would split Ba 5p."], "values": {"filled_shells": {"Ba 5p": {"electrons_per_atom": 5.9, "centre_eV": -14.49, "lower_mark_eV": -14.5, "upper_mark_eV": -14.4}, "La 5d": {"electrons_per_atom": 2.8, "centre_eV": -1.82, "lower_mark_eV": -3.2, "upper_mark_eV": -0.3}, "La 4f": {"electrons_per_atom": 0.3, "centre_eV": -1.67, "lower_mark_eV": -2.8, "upper_mark_eV": -0.2}, "Rh 4d": {"electrons_per_atom": 8.6, "centre_eV": -2.59, "lower_mark_eV": -3.2, "upper_mark_eV": -1.7}}, "states_at_the_fermi_level_per_eV_per_atom": 0.62, "mean_states_per_eV_per_atom_in_ranges_from_the_fermi_level": {"−1.5 to 0 eV": 0.62, "−0.3 to 0 eV": 0.7, "0 to 0.3 eV": 0.64, "0 to 1.5 eV": 0.79}, "shares_at_the_fermi_level_percent": {"Ba 5d": 33, "La 5d": 23, "Rh 4d": 8, "La 4f": 3, "the rest": 33}, "states_at_the_fermi_level_per_eV_per_atom_of_its_element": {"Ba 5d": 1.03, "La 5d": 0.71, "La 4f": 0.094, "Rh 4d": 0.24}}, "structure": {"cell": {"a": 5.383, "c": 5.258}, "sites": [["Ba", "1a", 0, 0, 0], ["La", "1c", 0.5, 0.5, 0], ["Mg", "2e", 0, 0.5, 0.5], ["Rh", "1d", 0.5, 0.5, 0.5]], "relaxed_in": "r²SCAN", "starting_structure": "a calculated one from the Alexandria database"}, "ground_state": {"method": "r²SCAN", "program": "our DFT code", "energy_above_hull_meV_per_atom": 41, "magnetic_order": "none"}, "notes_on_the_results": {"notes": ["Within 1.5 eV of the Fermi level the density of states, per eV and atom and averaged over about 0.1 eV, is highest (1.30) at +1.25 eV. Within 1.5 eV of the Fermi level it is lowest (0.45) at +0.65 eV."]}, "run_times": {"this_property": ["Our DFT code, r²SCAN single point with density of states, 2 runs (5 atoms, 7×7×7 k-mesh, 1,872-point k-mesh for the density of states): 43 to 44 s each on 4 vCPUs (Intel Xeon).", "Of these, the runs added for the analysis of the shells (methods run: r²SCAN) used 2.9 vCPU-minutes.", "Of these, the runs added for the analysis of the Fermi level (methods run: r²SCAN) used 2.9 vCPU-minutes.", "A calculation may also rest on runs that weren't added for it."]}}